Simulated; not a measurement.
{"formula": "WMoTe2Se2", "space_group": "P3m1", "property": "orbital make-up of the electronic states", "method": {"name": "r²SCAN+rVV10, with Löwdin's projections of the states", "program": "our DFT code", "known_error": "In our tests on 61 crystals, our DFT code and VASP agreed within 0.05 eV on a centre and 1 point on a share nine times in ten, but another choice of orbitals often changes a share by 10 to 60% of itself, and typically moves a centre by 0.1 eV, or by 0.3 for an early metal's d and 0.7 for a metal's p."}, "notes": ["Our DFT code projects the states on free atoms' orbitals, made orthogonal by Löwdin's method, and our own script averages over energy, so counts and shares are approximate.", "A shell's centre is the mean energy of the middle 80% of its filled states, over all its element's atoms, and its marks are the means around their 10% and 90% points. Its count includes its share of the bonds, so a formally empty shell has one too.", "Energies are from the valence-band top, and states are counted down to −17 eV. A shell may have gaps between its marks, so its centre is a mean and needn't be a level. Weight in a distant band can pull a mark far out, and the centre too.", "The shares of the highest filled and the lowest empty state are means over any states that are degenerate with them. Those within 0.3 eV can differ, since a flatter band nearby can outweigh that state.", "The rest of the states lies in shells that aren't named, such as most elements' outer s, or in no orbital, as between the atoms. Most metals' empty p shells aren't projected on, so their neighbours' counts and shares take in part of that weight.", "These states are calculated without spin–orbit coupling, which would split Se 4p, Te 5p and W 5d.", "The remaining notes are on the crystal's structure and ground state.", "Without spin–orbit coupling, a narrow gap in r²SCAN+rVV10 of a compound of Sb, Te, Hg or Tl can be too wide as well as too narrow."], "caution": "The crystal's structure or ground state is in some doubt; see the notes after the results.", "structure": {"cell": {"a": 3.419, "c": 13.681}, "sites": [["W", "1a", 0, 0, 0], ["Mo", "1b", "1/3", "2/3", 0.4687], ["Te", "1a", 0, 0, 0.6041], ["Te", "1b", "1/3", "2/3", 0.8643], ["Se", "1a", 0, 0, 0.3513], ["Se", "1b", "1/3", "2/3", 0.1178]], "relaxed_in": "r²SCAN+rVV10", "starting_structure": "a calculated one from the Alexandria database"}, "values": {"filled_shells": {"W 5d": {"electrons_per_atom": 5.1, "centre_eV": -3.02, "lower_mark_eV": null, "upper_mark_eV": -0.9}, "Mo 4d": {"electrons_per_atom": 5.3, "centre_eV": -2.93, "lower_mark_eV": -7.0, "upper_mark_eV": -1.0}, "Te 5s": {"electrons_per_atom": 1.8, "centre_eV": -11.87, "lower_mark_eV": -13.3, "upper_mark_eV": -6.8}, "Te 5p": {"electrons_per_atom": 4.1, "centre_eV": -3.72, "lower_mark_eV": -6.3, "upper_mark_eV": -1.5}, "Se 4p": {"electrons_per_atom": 4.2, "centre_eV": -3.7, "lower_mark_eV": -5.8, "upper_mark_eV": -1.5}}, "shares_within_0.3_eV_of_the_valence_band_top_percent": {"Se 4p": 42, "W 5d": 30, "Mo 4d": 21, "Te 5s": 2, "the rest": 5}, "shares_within_0.3_eV_of_the_conduction_band_bottom_percent": {"Mo 4d": 54, "Te 5p": 17, "W 5d": 13, "Se 4p": 9, "Te 5s": 2, "the rest": 6}, "shares_of_the_highest_filled_state_percent": {"Se 4p": 40, "W 5d": 30, "Mo 4d": 23, "Te 5s": 2, "the rest": 4}, "shares_of_the_lowest_empty_state_percent": {"Mo 4d": 40, "W 5d": 21, "Te 5p": 20, "Se 4p": 10, "Te 5s": 3, "the rest": 6}}, "ground_state": {"method": "r²SCAN+rVV10", "program": "our DFT code", "energy_above_hull_meV_per_atom": 52, "magnetic_order": "none"}, "notes_on_the_results": {"notes": ["Part of W 5d lies far down, among the s bands, which pull its lower mark down to −7.5 eV, so that isn't given as a value.", "The remaining notes are on the crystal's structure and ground state.", "Another structure of this formula, one from the Materials Project in space group P-3m1, lies 18 meV per atom below the crystal."]}, "run_times": {"this_property": ["Our DFT code, r²SCAN+rVV10 single point with density of states (6 atoms, 300 k-points, 1,444-point k-mesh for the density of states): 17 s on 16 vCPUs (AMD EPYC)."]}}